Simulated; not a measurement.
{"formula": "Au4In3Sn3", "space_group": "P3m1", "property": "Mössbauer parameters", "of": {"nucleus": "197Au"}, "method": {"name": "r²SCAN", "program": "dft", "known_error": "Those of linear gold(I) were 11 to 38% too small, and those of square-planar gold(III) up to 1.9 mm/s off, most of all where the measured one is near zero."}, "notes": ["Spin–orbit coupling is left out, which can move the gradients at and beside Au, In and Sn. In our tests it moved some heavy elements' by next to nothing, and Bi's in Bi₂Se₃ by over half.", "The line was fitted to shifts from −1.47 to +2.45 mm/s, so one outside that range may be further off."], "structure": {"cell": {"a": 4.526, "c": 13.309}, "sites": [["Au", "1a", 0, 0, 0], ["Au", "1a", 0, 0, 0.2146], ["Au", "1b", "1/3", "2/3", 0.5003], ["Au", "1b", "1/3", "2/3", 0.7129], ["In", "1a", 0, 0, 0.43], ["In", "1a", 0, 0, 0.7864], ["In", "1b", "1/3", "2/3", 0.9256], ["Sn", "1b", "1/3", "2/3", 0.2875], ["Sn", "1c", "2/3", "1/3", 0.0989], ["Sn", "1c", "2/3", "1/3", 0.6087]], "relaxed_in": "r²SCAN", "starting_structure": "a calculated one from the Alexandria database"}, "values": {"sites": {"Au1": {"isomer_shift_mm_per_s": null, "quadrupole_splitting_mm_per_s": -0.4, "Vzz_1e21_V_per_m2": -3.8, "asymmetry": 0, "Vzz_axis": "along c (along its bonds to Au and In)"}, "Au2": {"isomer_shift_mm_per_s": null, "quadrupole_splitting_mm_per_s": -0.4, "Vzz_1e21_V_per_m2": -3.82, "asymmetry": 0, "Vzz_axis": "along c (along its bonds to Au and In)"}, "Au3": {"isomer_shift_mm_per_s": null, "quadrupole_splitting_mm_per_s": -0.76, "Vzz_1e21_V_per_m2": -7.18, "asymmetry": 0, "Vzz_axis": "along c (along its bonds to Au and Sn)"}, "Au4": {"isomer_shift_mm_per_s": null, "quadrupole_splitting_mm_per_s": -0.74, "Vzz_1e21_V_per_m2": -6.94, "asymmetry": 0, "Vzz_axis": "along c (along its bonds to Au and In)"}}}, "ground_state": {"method": "r²SCAN", "program": "dft", "energy_above_hull_meV_per_atom": 10, "magnetic_order": "none"}, "notes_on_the_results": {"notes": ["The parameters are for atoms at rest. Velocities are for the γ ray of 77.3 keV. The splitting has the sign of eQVzz, for the ground level's tabulated quadrupole moment Q of +547 mb (Stone, IAEA, INDC(NDS)-0833, 2021). A site's number counts its element's sites in the structure's order.", "At Au1 the isomer shift comes out as +3.35 mm/s.", "At Au2 the isomer shift comes out as +2.96 mm/s.", "At Au3 the isomer shift comes out as +3.14 mm/s.", "At Au4 the isomer shift comes out as +3.30 mm/s.", "By Löwdin's projections in the DFT code, Au2's d orbitals hold 9.61 electrons, and dxy + dx²−y² − (dxz + dyz)/2 − dz² is 0.00, with z along the axis of Vzz; Au3's d orbitals hold 9.61 electrons, and dxy + dx²−y² − (dxz + dyz)/2 − dz² is +0.01, with z along the axis of Vzz; Au4's d orbitals hold 9.61 electrons, and dxy + dx²−y² − (dxz + dyz)/2 − dz² is 0.00, with z along the axis of Vzz. These counts move charge from anions to cations, so they compare only between sites with like neighbours, and to about 0.03 electron. A positive imbalance makes Vzz more positive, but uneven p orbitals, which aren't counted, often outweigh it.", "The isomer shift is against a source in Pt, from the density at the nucleus by a straight line that is fitted to the measured shifts of 12 sites. It misses those by nearly a fifth of their range, so the shift isn't given as a value."]}, "run_times": {"this_property": ["r²SCAN single point with electric field gradients (10 atoms, 1,944 k-points): 5.1 min on 4 vCPUs (Intel Xeon).", "r²SCAN single point with electric field gradients on a coarser k-mesh as a check (10 atoms, 960 k-points): 2.4 min on 4 vCPUs (Intel Xeon).", "r²SCAN single point (10 atoms, 484 k-points): 55 s on 4 vCPUs (AMD EPYC).", "Together these used 34 vCPU-minutes."]}}